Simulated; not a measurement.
{"formula": "MgCdTe2", "space_group": "P3m1", "property": "Bader charges", "method": {"name": "r²SCAN+rVV10, with Bader's analysis of the density", "program": "our DFT code", "known_error": "In our tests on over 100 crystals, our DFT code's and VASP's mean charges of an element differed by 0.01 e in the median, and by about 0.3 e at most, in perchlorates, where our DFT code's match a calculation with all the electrons."}, "notes": ["Sites are numbered by element in the order of the structure's list, and are given only where an element's atoms differ by 0.05 e or more.", "A Bader charge is not an oxidation state: in a salt it's usually smaller, and in an alloy it also counts how the atoms share the space.", "Our own script averages the atoms' charges, and gives any maximum of the density on a bond between two like atoms of a non-metal or metalloid to those atoms.", "The values leave out spin–orbit coupling.", "The remaining notes are on the crystal's structure and ground state.", "The gap in r²SCAN+rVV10 is typically 20 to 30% too narrow, by our tests.", "With spin–orbit coupling a gap in r²SCAN+rVV10 is usually too narrow, so it needn't be nearer the real one than the gap without."], "caution": "The crystal's structure or ground state is in some doubt; see the notes after the results.", "structure": {"cell": {"a": 4.405, "c": 7.344}, "sites": [["Mg", "1a", 0, 0, 0], ["Cd", "1b", "1/3", "2/3", 0.4666], ["Te", "1b", "1/3", "2/3", 0.841], ["Te", "1c", "2/3", "1/3", 0.2866]], "relaxed_in": "r²SCAN+rVV10", "starting_structure": "a calculated one from the Alexandria database"}, "values": {"mean_charges_e": {"Mg": 1.62, "Cd": 0.61, "Te": -1.12}, "charges_of_unlike_sites_e": {"Te1": -1.27, "Te2": -0.97}, "mean_basin_volumes_Å3": {"Mg": 7.4, "Cd": 24.2, "Te": 45.9}}, "ground_state": {"method": "r²SCAN+rVV10", "program": "our DFT code", "energy_above_hull_meV_per_atom": 77, "magnetic_order": "none"}, "notes_on_the_results": {"notes": ["The remaining notes are on the crystal's structure and ground state.", "Another structure of this formula, one from the Materials Project in space group R3m, lies 75 meV per atom below the crystal."]}, "run_times": {"this_property": ["Our DFT code, r²SCAN+rVV10 single point with Bader charges (4 atoms, 375 k-points): 12 s on 4 vCPUs (AMD EPYC)."]}}